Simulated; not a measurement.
{"material": "amorphous SiO₂/largely crystalline HfO₂ with an oxide layer of 50% Tl and 50% Y", "family": "dipole layers between amorphous silica and largely crystalline hafnia", "design": {"dopant": "Y", "codopant": "Tl", "share": 50}, "added_cations_1e14_per_cm2": {"Tl": 3.63, "Y": 3.63}, "method": "Learned potentials made this structure. NEP89 quenched the two films, and PET-MAD relaxed them, and then, with every mass set to 25 u, melted the middle of the stack at 5000 K, held it at 3200 K for 4.5 ps, cooled it to 1400 K in 9 ps and then to 100 K, and relaxed it. r²SCAN at 500 eV (PAW, Γ point, dipole correction) then relaxed it for up to 12 steps, towards 0.12 eV/Å. Atoms tagged 0 stayed where the potentials put them, and those tagged 2 moved as one body. The undoped stacks' and crystalline oxides' values were calculated beforehand in the DFT code, with the same PAW files. A threshold shift is the vacuum step of a blank, which is the same stack with a layer of HfO₂, less this stack's.", "check_against_measurements": "This method missed its check: for six elements, differences between mean shifts were 0.32 V off, where 0.25 was allowed and predicting no change gives 0.44. That supports a large change's direction, and not its size. The other quantities are unchecked. No measured shift was compared for Tl. Measured with Y alone, in other stacks: −0.14 V for 0.1 nm of its oxide, and −0.22 V for 0.7 nm (Zheng et al., IEEE Transactions on Electron Devices, 2022).", "limits": "There is no silicon channel, gate metal or fixed charge, and the layer was put at the interface by hand. The potentials have no explicit long-range electrostatics. PET-MAD's energies favour large dipoles more than r²SCAN's do, so it probably exaggerates differences between layers. The slab's free faces can set its gap. The melt's height is fixed by an assumed volume for each oxide, which the added thickness mostly repeats.", "note": "This is one small glass. Its step scatters from glass to glass by 0.6 to 1.2 V, depending on the layer, so only the mean of many is a prediction. A state's shares are as the DFT code divides it among the atoms, and another division would give other shares.", "zero_of_the_shifts": "The blank only adds HfO₂ to HfO₂, which should shift nothing, yet its vacuum step lies 0.26 ± 0.05 V from that of the stack with no layer, for an unknown cause. So the zero of these shifts is unsure by about that much, and those from the blank were mostly more negative than the measured ones.", "threshold_shift_of_all_cells_V": {"mean": -0.823, "standard_error": 0.08, "cells": 124, "mean_from_the_stack_with_no_layer": -0.56}, "r2SCAN": {"vacuum_step_hafnia_less_silica_eV": -0.593, "slab_gap_eV": 3.0, "highest_filled_state_shares": {"O": 0.57, "Si": 0.0, "Hf": 0.04, "Tl": 0.39, "Y": 0.01}, "lowest_empty_state_shares": {"O": 0.37, "Si": 0.0, "Hf": 0.1, "Tl": 0.51, "Y": 0.01}, "threshold_shift_V": -0.908, "largest_force_left_eV_per_angstrom": 0.087, "dopants": {"Tl": {"effective_coordination_number": 3.45, "oxygen_bond_angstrom": 2.569, "share_of_its_oxygens_on_Si": 0.23, "share_of_its_oxygens_on_Hf": 0.77}, "Y": {"effective_coordination_number": 5.03, "oxygen_bond_angstrom": 2.228, "share_of_its_oxygens_on_Si": 0.25, "share_of_its_oxygens_on_Hf": 0.8}}, "Si_O_Si_bridges": 44, "oxygens_on_one_Si": 8, "O_O_bonds": 0}, "structure_from_the_learned_potentials": {"cell_angstrom": [10.5, 10.5, 29.0], "elements": "O Si O O O O Si O O O Si O O O Si O O Si O Si O Si O O O Si O Si Si O Si Si O O O O Si O O O O O Si O O O O O Si Si Si Si O O O O O O O O Si O O Si Si Si O O Si O Si O O Hf O Hf Hf Hf Hf O Hf O Hf Hf O O Hf O Hf O Hf O Hf O O Hf O O O Hf O Hf O O O O O O O O O O Hf O O O O O O O O O O O Hf Hf Hf O Hf O O Hf O O O O Hf O Hf O Hf O O O O Tl Y Tl Y Tl O Tl Y Y O O O O O O", "tags": "0101000010011010010001010111010000100011110111101101010110111110100100111122112212211212121122221111122122211221212221111222122111121211122221211111111111111111", "positions_angstrom": [[2.121, 7.28, 5.19], [6.296, 9.546, 9.626], [10.264, 1.556, 7.925], [8.704, 1.215, 13.512], [2.691, 8.242, 7.68], [8.355, 8.876, 6.745], [4.831, 10.38, 6.074], [0.05, 10.174, 5.965], [6.426, 1.713, 12.069], [6.27, 8.581, 8.313], [0.687, 0.964, 6.702], [4.048, 0.269, 12.462], [1.078, 2.168, 9.988], [10.127, 7.461, 5.562], [9.939, 0.124, 13.2], [0.096, 8.623, 7.977], [5.405, 4.219, 6.34], [5.668, 4.877, 10.034], [1.073, 3.748, 7.53], [0.381, 2.865, 8.685], [3.674, 9.359, 5.496], [9.464, 3.828, 10.896], [3.021, 3.514, 5.667], [7.474, 8.868, 10.49], [0.8, 4.905, 5.206], [3.938, 5.898, 12.382], [7.24, 4.944, 13.251], [7.121, 0.854, 13.325], [0.868, 6.426, 5.774], [4.567, 4.846, 11.249], [1.425, 3.586, 5.955], [3.498, 0.993, 8.297], [4.831, 1.484, 5.6], [4.603, 10.494, 7.666], [6.711, 0.684, 9.635], [6.742, 6.724, 6.583], [9.913, 8.779, 6.515], [4.023, 2.496, 7.899], [3.401, 0.806, 9.876], [0.972, 7.163, 12.393], [8.405, 2.609, 10.847], [9.206, 5.265, 11.621], [6.857, 8.356, 6.827], [3.438, 7.131, 11.478], [2.269, 9.329, 11.174], [9.906, 3.989, 9.362], [6.898, 5.751, 10.655], [1.055, 6.288, 7.393], [1.952, 7.73, 11.26], [7.724, 5.861, 12.054], [1.317, 7.613, 8.283], [7.988, 8.89, 11.993], [0.813, 2.128, 5.552], [9.411, 9.643, 12.004], [2.126, 0.716, 7.444], [6.195, 1.29, 14.552], [2.692, 2.65, 12.006], [6.137, 9.443, 5.831], [6.093, 3.292, 9.887], [1.374, 7.245, 9.826], [3.672, 10.174, 11.037], [0.205, 3.499, 11.951], [5.001, 6.412, 13.474], [5.452, 5.758, 6.954], [6.904, 2.044, 10.518], [3.242, 7.932, 6.162], [4.287, 6.706, 6.347], [4.903, 9.327, 10.395], [4.372, 2.923, 6.356], [5.309, 5.519, 8.56], [1.257, 2.218, 11.619], [8.032, 7.376, 12.53], [5.073, 3.751, 14.955], [6.248, 2.562, 16.217], [2.522, 3.437, 21.789], [4.272, 4.851, 22.274], [2.186, 2.879, 16.012], [9.366, 3.457, 19.685], [4.272, 10.098, 22.288], [6.026, 5.963, 21.994], [4.041, 5.268, 17.998], [9.52, 3.433, 21.792], [0.772, 4.848, 22.274], [0.836, 5.795, 18.524], [5.339, 3.569, 17.776], [2.521, 0.711, 21.992], [9.708, 8.624, 19.498], [4.27, 8.724, 23.76], [6.152, 5.555, 14.899], [7.768, 3.476, 23.747], [0.713, 5.323, 13.276], [7.735, 4.625, 20.146], [9.522, 2.182, 23.376], [2.521, 8.685, 21.804], [4.268, 3.479, 23.745], [0.773, 10.096, 22.288], [2.788, 1.785, 17.715], [9.866, 1.657, 18.98], [0.716, 7.298, 19.963], [4.166, 0.619, 18.584], [9.826, 4.406, 17.868], [7.774, 4.849, 22.278], [0.771, 6.283, 23.805], [7.957, 9.707, 19.916], [4.272, 1.04, 23.805], [6.019, 3.438, 21.79], [6.019, 8.686, 21.805], [2.64, 9.65, 18.068], [7.552, 2.186, 19.59], [0.772, 1.039, 23.806], [0.774, 3.477, 23.745], [5.956, 0.741, 17.632], [2.522, 7.43, 23.384], [2.814, 6.781, 18.667], [7.777, 6.282, 23.808], [9.522, 0.706, 21.997], [6.024, 0.711, 21.994], [4.156, 9.67, 20.109], [0.763, 9.835, 19.99], [0.509, 1.922, 16.314], [0.554, 4.616, 20.097], [9.523, 5.961, 21.99], [9.52, 8.682, 21.803], [4.272, 6.284, 23.804], [5.87, 3.304, 19.771], [7.77, 10.096, 22.29], [6.022, 2.187, 23.375], [8.128, 1.861, 16.666], [2.435, 8.5, 19.697], [7.418, 4.219, 15.929], [0.662, 0.981, 12.525], [2.523, 2.187, 23.374], [2.708, 5.188, 13.148], [2.52, 5.963, 21.989], [3.198, 1.684, 14.878], [10.008, 7.222, 17.781], [8.065, 0.711, 18.364], [7.772, 1.037, 23.81], [9.523, 7.429, 23.384], [0.772, 8.724, 23.76], [6.024, 7.432, 23.385], [5.04, 6.184, 16.595], [7.767, 8.723, 23.761], [2.261, 4.606, 17.339], [4.598, 4.934, 19.942], [5.464, 8.706, 15.741], [0.898, 0.559, 17.916], [7.614, 5.981, 17.879], [9.515, 3.502, 15.87], [2.611, 9.839, 14.301], [10.144, 6.103, 14.732], [5.931, 7.964, 19.645], [9.428, 7.887, 15.609], [4.362, 2.38, 13.225], [7.025, 9.759, 13.006], [10.209, 9.711, 14.494], [0.935, 3.862, 14.71], [9.489, 9.764, 17.767], [7.377, 7.208, 15.468], [4.552, 1.886, 19.976]]}, "structure_after_r2SCAN": {"cell_angstrom": [10.5, 10.5, 29.0], "elements": "O Si O O O O Si O O O Si O O O Si O O Si O Si O Si O O O Si O Si Si O Si Si O O O O Si O O O O O Si O O O O O Si Si Si Si O O O O O O O O Si O O Si Si Si O O Si O Si O O Hf O Hf Hf Hf Hf O Hf O Hf Hf O O Hf O Hf O Hf O Hf O O Hf O O O Hf O Hf O O O O O O O O O O Hf O O O O O O O O O O O Hf Hf Hf O Hf O O Hf O O O O Hf O Hf O Hf O O O O Tl Y Tl Y Tl O Tl Y Y O O O O O O", "tags": "0101000010011010010001010111010000100011110111101101010110111110100100111122112212211212121122221111122122211221212221111222122111121211122221211111111111111111", "positions_angstrom": [[2.121, 7.28, 5.19], [6.362, 9.576, 9.594], [10.264, 1.556, 7.925], [8.698, 1.242, 13.433], [2.691, 8.242, 7.68], [8.355, 8.876, 6.745], [4.831, 10.38, 6.074], [0.05, 10.174, 5.965], [6.44, 1.712, 11.949], [6.27, 8.581, 8.313], [0.687, 0.964, 6.702], [4.05, 0.289, 12.453], [1.073, 2.161, 9.975], [10.127, 7.461, 5.562], [9.961, 0.162, 13.18], [0.096, 8.623, 7.977], [5.405, 4.219, 6.34], [5.701, 4.869, 10.011], [1.073, 3.748, 7.53], [0.381, 2.865, 8.685], [3.674, 9.359, 5.496], [9.483, 3.863, 10.849], [3.021, 3.514, 5.667], [7.598, 8.917, 10.388], [0.8, 4.905, 5.206], [3.982, 5.889, 12.315], [7.398, 4.945, 13.202], [7.121, 0.857, 13.21], [0.868, 6.426, 5.774], [4.618, 4.778, 11.235], [1.425, 3.586, 5.955], [3.498, 0.993, 8.297], [4.831, 1.484, 5.6], [4.603, 10.494, 7.666], [6.776, 0.709, 9.529], [6.742, 6.724, 6.583], [9.913, 8.779, 6.515], [4.023, 2.496, 7.899], [3.434, 0.822, 9.875], [1.053, 7.216, 12.386], [8.439, 2.632, 10.793], [9.269, 5.335, 11.503], [6.857, 8.356, 6.827], [3.482, 7.068, 11.34], [2.346, 9.317, 11.121], [9.916, 4.012, 9.316], [6.92, 5.757, 10.624], [1.055, 6.288, 7.393], [2.012, 7.729, 11.22], [7.793, 5.891, 11.992], [1.317, 7.613, 8.283], [8.07, 8.915, 11.905], [0.813, 2.128, 5.552], [9.49, 9.664, 11.977], [2.126, 0.716, 7.444], [6.151, 1.256, 14.402], [2.678, 2.713, 11.952], [6.137, 9.443, 5.831], [6.149, 3.305, 9.789], [1.36, 7.245, 9.82], [3.726, 10.186, 11.022], [0.194, 3.517, 11.915], [5.097, 6.445, 13.33], [5.452, 5.758, 6.954], [6.953, 2.061, 10.423], [3.242, 7.932, 6.162], [4.287, 6.706, 6.347], [5.003, 9.381, 10.424], [4.372, 2.923, 6.356], [5.309, 5.519, 8.56], [1.25, 2.246, 11.601], [8.077, 7.409, 12.45], [5.178, 3.775, 14.686], [6.147, 2.545, 16.041], [2.388, 3.36, 21.534], [4.139, 4.774, 22.02], [2.084, 2.852, 15.921], [9.257, 3.348, 19.435], [4.138, 10.022, 22.033], [5.893, 5.886, 21.74], [3.962, 5.27, 17.808], [9.387, 3.356, 21.538], [0.638, 4.772, 22.02], [0.758, 5.71, 18.331], [5.128, 3.502, 17.544], [2.388, 0.634, 21.737], [9.579, 8.516, 19.289], [4.137, 8.648, 23.505], [6.2, 5.573, 14.79], [7.635, 3.399, 23.492], [0.743, 5.364, 13.22], [7.624, 4.528, 19.882], [9.389, 2.106, 23.122], [2.388, 8.608, 21.55], [4.135, 3.402, 23.491], [0.64, 10.02, 22.033], [2.533, 1.733, 17.624], [9.725, 1.544, 18.698], [0.595, 7.213, 19.776], [3.991, 0.586, 18.357], [9.75, 4.322, 17.643], [7.64, 4.772, 22.023], [0.638, 6.206, 23.551], [7.824, 9.642, 19.691], [4.139, 0.963, 23.55], [5.886, 3.362, 21.536], [5.886, 8.61, 21.55], [2.502, 9.57, 17.791], [7.423, 2.114, 19.329], [0.639, 0.962, 23.552], [0.641, 3.401, 23.49], [5.799, 0.711, 17.42], [2.389, 7.353, 23.129], [2.693, 6.735, 18.455], [7.644, 6.206, 23.553], [9.388, 0.629, 21.742], [5.891, 0.634, 21.739], [3.988, 9.646, 19.862], [0.608, 9.754, 19.71], [0.408, 1.84, 16.025], [0.437, 4.518, 19.871], [9.39, 5.884, 21.735], [9.387, 8.606, 21.548], [4.139, 6.207, 23.549], [5.742, 3.226, 19.527], [7.637, 10.02, 22.035], [5.889, 2.11, 23.12], [8.013, 1.782, 16.429], [2.289, 8.45, 19.45], [7.357, 4.221, 15.923], [0.691, 1.02, 12.528], [2.39, 2.111, 23.119], [2.763, 5.221, 13.125], [2.387, 5.886, 21.735], [3.318, 1.768, 14.884], [9.972, 7.153, 17.583], [7.913, 0.625, 18.117], [7.639, 0.961, 23.555], [9.39, 7.352, 23.129], [0.639, 8.648, 23.505], [5.89, 7.355, 23.131], [4.996, 6.158, 16.405], [7.634, 8.646, 23.506], [2.2, 4.564, 17.155], [4.495, 4.879, 19.722], [5.42, 8.671, 15.626], [0.71, 0.414, 17.588], [7.617, 5.976, 17.782], [9.413, 3.422, 15.648], [2.633, 9.902, 14.293], [10.148, 6.152, 14.612], [5.805, 8.016, 19.334], [9.402, 7.935, 15.516], [4.381, 2.416, 13.11], [7.063, 9.768, 12.88], [10.23, 9.781, 14.486], [0.897, 3.874, 14.597], [9.287, 9.625, 17.5], [7.37, 7.24, 15.356], [4.424, 1.822, 19.752]]}, "run_times": ["melt and quench of 2 cells with the learned potential PET-MAD, 64 runs (160 atoms): 2,143 to 5,660 s each on 4 vCPUs (AMD EPYC, Intel Xeon).", "r²SCAN relaxation, 124 runs (160 atoms): 97 to 1,588 s each on 16 vCPUs (AMD EPYC, Intel Xeon).", "HSE06 single point, 4 runs (160 atoms): 531 to 1,010 s each on 16 vCPUs (AMD EPYC, Intel Xeon)."]}